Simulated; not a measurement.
{"material": "amorphous Ti₀.₈Al₀.₂O₁.₉ on monolayer MoSe₂", "family": "amorphous insulators on monolayer channels", "design": {"channel": "MoSe2", "host": "Ti", "guest": "Al", "share": 0.2, "nitrogen": 0}, "what": "one periodic stack of amorphous Ti₀.₈Al₀.₂O₁.₉ and monolayer MoSe₂, with two interfaces", "formula": "Al8Mo12Ti32H8O80Se24", "method": "A stack is periodic, with one perfect trigonal prismatic sheet of 12 formula units between the two faces of a film of the insulator. The film was melted and quenched alone by the learned potential PET-MAD, with every mass set to 25 u, and four hydrogens on each face, which extra anions balance (two H₂O in an oxide). Restraints kept it within 21 Å, the anions apart, and each hydrogen on an anion near its face. That potential, with D3's dispersion, laid the sheet on the film and set the stack's height. Then r²SCAN+rVV10 relaxed its atoms for up to about eight steps at Γ, and r²SCAN at one other k-point lined up the sheet and the film's middle by the potentials at their atoms. The insulator's edges are medians over 6 cells of the glass alone, which PET-MAD quenched and r²SCAN relaxed. They are from PBE0 with 1/ε∞ of exact exchange, in one snapshot of PET-MAD's zero-point and 300 K vibrations. The sheet is cut from the 2H crystal, as r²SCAN+rVV10 relaxes that. Its edges are the free sheet's in HSE06, each moved as spin–orbit coupling moves r²SCAN's. The code is our DFT code, but for the crystal, the spin–orbit shifts and the glass's ε∞, which are VASP's.", "check_against_measurements": {"summary": "This method failed its check, against 20 barriers for holes by photoemission on MoS₂ and WS₂ of one or more layers. A change of insulator was 1.31 eV off (root mean square), where 0.5 was allowed and predicting no change gives 1.28. The values were 1.0 eV off, and the worst, one each of TiO₂ and ZnO, 2.5 eV. Three changes of channel on silica were 0.95 eV off, against 0.57. Six conduction edges by internal photoemission were from 0.4 eV too low to 1.4 eV too high. These figures are from before hydrogen was tethered to the anions in the melt. The channel's gap, which the barrier for electrons subtracts, is unchecked, as are the density, the permittivity and the bonds.", "properties": {}}, "caveats": ["The barriers rest on the dipoles of the film's faces, which the potential and the assumed amount of hydrogen set, and the standard errors leave that out. The potential feels no long-range field, and nothing keeps a film unpolarised. So a stack's barriers are for the film's middle, between faces whose own can differ by 2 eV. An insulator that is grown on a sheet may meet it quite differently, and its screening of the sheet's gap isn't included.", "A stack has a gap if r²SCAN gives it over 0.3 eV at its one k-point. The others are averaged in, and the mean is unsound if they are the majority.", "By our own rule, a cell is partly crystallised if its cations' strongest Bragg peak is over half a perfect crystal's. Glassy ones have 0.15 to 0.4 of it, and some lie between.", "The hybrid's gaps of these glasses can miss those of real films by about 2 eV either way. Silica's is 9.9 eV against a measured 8.9 (Afanas'ev and Stesmans, 2000).", "The quick quench leaves defects in some films, such as molecules of water, or silicon with under four anions."], "this_stack": {"electron_barrier_ev": -0.607, "hole_barrier_ev": 3.523, "r2scan_gap_at_one_k_point_ev": 0.569}, "mean_of_all_stacks": {"electron_barrier_ev": 0.104, "hole_barrier_ev": 2.815, "percent_with_a_gap": 100.0}, "partly_crystallised": false, "strongest_bragg_peak_of_the_cations": 0.4, "closest_pair_across_without_hydrogen": {"atoms": "Se–O", "angstrom": 2.98}, "hydrogens_on_no_anion": 0, "oxygens_with_two_or_more_hydrogens": 2, "quench_ps": 14.4, "structure_from_learned_potential": {"lattice_angstrom": [[11.46, 0.0, 0.0], [-5.73, 9.924, 0.0], [0.0, 0.0, 21.812]], "sites_fractional": [["Mo", 0.1769, 0.6862, 0.0729], ["Se", 0.8428, 0.3517, 0.9985], ["Se", 0.8449, 0.3544, 0.1506], ["Mo", 0.3431, 0.0208, 0.0732], ["Se", 0.0096, 0.6856, 0.997], ["Se", 0.0111, 0.6868, 0.1485], ["Mo", 0.1769, 0.1866, 0.0737], ["Se", 0.844, 0.8534, 0.9985], ["Se", 0.8444, 0.8525, 0.1493], ["Mo", 0.3437, 0.5194, 0.0738], ["Se", 0.0099, 0.1858, 0.9982], ["Se", 0.0112, 0.1871, 0.1502], ["Mo", 0.5099, 0.8529, 0.0743], ["Se", 0.1766, 0.5183, 0.9975], ["Se", 0.1773, 0.5205, 0.1495], ["Mo", 0.5096, 0.3531, 0.0744], ["Se", 0.1766, 0.0203, 0.9972], ["Se", 0.1763, 0.0196, 0.1494], ["Mo", 0.6772, 0.6862, 0.074], ["Se", 0.3438, 0.3531, 0.9979], ["Se", 0.3427, 0.3531, 0.1497], ["Mo", 0.8452, 0.0203, 0.075], ["Se", 0.5109, 0.6869, 0.9979], ["Se", 0.5099, 0.6859, 0.15], ["Mo", 0.6764, 0.1878, 0.0756], ["Se", 0.3447, 0.854, 0.9973], ["Se", 0.3429, 0.8544, 0.1482], ["Mo", 0.8438, 0.5194, 0.0738], ["Se", 0.5111, 0.1877, 0.9984], ["Se", 0.5079, 0.1861, 0.1506], ["Mo", 0.0108, 0.8531, 0.0733], ["Se", 0.6767, 0.5193, 0.9981], ["Se", 0.6774, 0.5199, 0.1499], ["Mo", 0.0105, 0.3526, 0.0741], ["Se", 0.678, 0.0219, 0.0016], ["Se", 0.6768, 0.0198, 0.1507], ["O", 0.9981, 0.6693, 0.2929], ["Al", 0.2058, 0.5563, 0.7653], ["O", 0.9614, 0.147, 0.6148], ["O", 0.4793, 0.4574, 0.5413], ["O", 0.851, 0.0332, 0.2637], ["O", 0.8148, 0.4087, 0.8375], ["O", 0.291, 0.769, 0.2791], ["O", 0.6076, 0.7029, 0.586], ["O", 0.3874, 0.4387, 0.3156], ["O", 0.2218, 0.1538, 0.3821], ["Ti", 0.3026, 0.4148, 0.5238], ["O", 0.6239, 0.2381, 0.4392], ["Al", 0.9882, 0.0416, 0.6827], ["O", 0.2293, 0.3195, 0.5989], ["Ti", 0.0731, 0.1314, 0.4348], ["O", 0.1251, 0.1601, 0.8445], ["O", 0.0193, 0.1931, 0.7239], ["O", 0.4639, 0.731, 0.5008], ["O", 0.8942, 0.1966, 0.8524], ["Al", 0.7461, 0.0174, 0.3222], ["O", 0.21, 0.7205, 0.3861], ["O", 0.4522, 0.3154, 0.4128], ["O", 0.711, 0.521, 0.5937], ["Ti", 0.5997, 0.0305, 0.7033], ["Ti", 0.1804, 0.1535, 0.5759], ["O", 0.3214, 0.4851, 0.4414], ["O", 0.1336, 0.8888, 0.8396], ["Ti", 0.5416, 0.3559, 0.5929], ["Ti", 0.7668, 0.7425, 0.3649], ["O", 0.7185, 0.934, 0.519], ["Ti", 0.3911, 0.8612, 0.3422], ["O", 0.5857, 0.2305, 0.5684], ["O", 0.1515, 0.4814, 0.6913], ["O", 0.3439, 0.1588, 0.7756], ["O", 0.4549, 0.0458, 0.6731], ["O", 0.6003, 0.939, 0.7737], ["O", 0.6287, 0.2892, 0.3258], ["O", 0.8855, 0.6514, 0.781], ["O", 0.1072, 0.2811, 0.377], ["O", 0.6297, 0.0916, 0.8736], ["O", 0.7968, 0.2056, 0.53], ["O", 0.1783, 0.4834, 0.5383], ["Ti", 0.9773, 0.3794, 0.5172], ["O", 0.7021, 0.8711, 0.3667], ["Ti", 0.3499, 0.1192, 0.4251], ["O", 0.0354, 0.7437, 0.4975], ["O", 0.4036, 0.0339, 0.369], ["Ti", 0.9925, 0.3518, 0.3723], ["O", 0.7336, 0.9359, 0.8862], ["Ti", 0.3161, 0.3527, 0.3851], ["O", 0.9188, 0.7211, 0.6418], ["O", 0.0867, 0.6124, 0.7835], ["Al", 0.0682, 0.7597, 0.786], ["O", 0.0858, 0.6586, 0.6204], ["O", 0.1708, 0.9786, 0.4621], ["O", 0.5923, 0.4355, 0.7875], ["O", 0.3973, 0.0402, 0.4929], ["Ti", 0.512, 0.2681, 0.7498], ["Ti", 0.6568, 0.6151, 0.5141], ["O", 0.575, 0.9896, 0.3131], ["O", 0.6475, 0.7006, 0.4461], ["O", 0.438, 0.7589, 0.3919], ["Al", 0.1332, 0.6499, 0.3136], ["O", 0.622, 0.1893, 0.7638], ["O", 0.5717, 0.8648, 0.6681], ["Ti", 0.6655, 0.4176, 0.3886], ["Ti", 0.6008, 0.84, 0.4459], ["O", 0.1039, 0.0138, 0.6355], ["Ti", 0.6173, 0.121, 0.5018], ["O", 0.6075, 0.012, 0.4368], ["Ti", 0.8739, 0.0856, 0.5394], ["O", 0.0291, 0.9783, 0.7495], ["Ti", 0.5155, 0.8014, 0.5824], ["O", 0.5275, 0.9776, 0.5661], ["O", 0.2582, 0.7422, 0.5005], ["O", 0.7085, 0.5118, 0.4714], ["O", 0.1598, 0.8413, 0.7185], ["O", 0.0693, 0.4729, 0.3148], ["O", 0.3811, 0.6718, 0.7599], ["O", 0.8286, 0.7635, 0.5367], ["O", 0.3525, 0.1808, 0.5843], ["O", 0.1719, 0.4244, 0.8153], ["Al", 0.9081, 0.4966, 0.7687], ["O", 0.2414, 0.9103, 0.5837], ["Ti", 0.7636, 0.7428, 0.6307], ["O", 0.9438, 0.969, 0.4136], ["Ti", 0.0513, 0.252, 0.8093], ["Ti", 0.888, 0.5411, 0.6157], ["Ti", 0.1638, 0.0443, 0.8028], ["O", 0.9735, 0.3984, 0.6077], ["O", 0.8472, 0.4742, 0.3931], ["O", 0.0609, 0.4683, 0.44], ["Ti", 0.5553, 0.7693, 0.7469], ["O", 0.0134, 0.0352, 0.5221], ["Ti", 0.9692, 0.8609, 0.4777], ["O", 0.8901, 0.7271, 0.415], ["Ti", 0.2768, 0.6444, 0.446], ["Al", 0.8967, 0.5876, 0.4587], ["O", 0.5154, 0.3332, 0.6731], ["Ti", 0.7021, 0.6147, 0.7744], ["Ti", 0.9397, 0.2771, 0.6757], ["O", 0.6441, 0.7188, 0.8101], ["O", 0.9017, 0.4875, 0.5231], ["O", 0.8317, 0.9048, 0.6584], ["O", 0.8084, 0.1872, 0.3554], ["Ti", 0.7755, 0.2462, 0.8192], ["Ti", 0.1748, 0.5616, 0.6176], ["O", 0.7625, 0.1534, 0.6722], ["O", 0.2356, 0.2444, 0.4914], ["O", 0.8471, 0.4762, 0.69], ["Al", 0.2185, 0.8705, 0.5024], ["O", 0.6615, 0.5589, 0.3486], ["O", 0.8629, 0.8011, 0.295], ["O", 0.3523, 0.6848, 0.6139], ["Ti", 0.1056, 0.8398, 0.6448], ["O", 0.9144, 0.3359, 0.755], ["O", 0.9827, 0.2187, 0.4786], ["O", 0.6538, 0.6578, 0.7016], ["Ti", 0.4203, 0.0565, 0.5932], ["Ti", 0.6193, 0.1492, 0.3645], ["H", 0.4857, 0.4892, 0.3124], ["H", 0.9176, 0.5945, 0.3099], ["H", 0.9266, 0.7673, 0.2877], ["H", 0.8771, 0.9649, 0.2639], ["H", 0.5477, 0.0461, 0.8499], ["H", 0.6587, 0.0213, 0.8789], ["H", 0.8184, 0.011, 0.8721], ["H", 0.7096, 0.8594, 0.859]]}, "structure_after_r2scan": {"lattice_angstrom": [[11.46, 0.0, 0.0], [-5.73, 9.924, 0.0], [0.0, 0.0, 21.812]], "sites_fractional": [["Mo", 0.2471, 0.7543, 0.0761], ["Se", 0.9139, 0.4211, 0.0002], ["Se", 0.9133, 0.422, 0.153], ["Mo", 0.4139, 0.0883, 0.0756], ["Se", 0.0806, 0.7535, 0.9993], ["Se", 0.0812, 0.7559, 0.1516], ["Mo", 0.2466, 0.2544, 0.0765], ["Se", 0.913, 0.9211, 0.9999], ["Se", 0.9156, 0.9209, 0.1514], ["Mo", 0.4126, 0.5866, 0.0779], ["Se", 0.0801, 0.2546, 0.0003], ["Se", 0.0804, 0.2542, 0.1534], ["Mo", 0.5804, 0.9211, 0.0768], ["Se", 0.2469, 0.5864, 0.0008], ["Se", 0.2451, 0.5872, 0.153], ["Mo", 0.5801, 0.4213, 0.0766], ["Se", 0.2474, 0.0889, 0.9993], ["Se", 0.2467, 0.0868, 0.152], ["Mo", 0.7467, 0.754, 0.0767], ["Se", 0.4132, 0.4217, 0.0006], ["Se", 0.4134, 0.4197, 0.1533], ["Mo", 0.9145, 0.0883, 0.077], ["Se", 0.5776, 0.7514, 0.0019], ["Se", 0.5808, 0.7548, 0.1537], ["Mo", 0.7467, 0.2558, 0.0767], ["Se", 0.4141, 0.9206, 1.0], ["Se", 0.4137, 0.9223, 0.152], ["Mo", 0.9139, 0.5881, 0.0762], ["Se", 0.5808, 0.2559, 0.9999], ["Se", 0.5791, 0.2541, 0.1528], ["Mo", 0.081, 0.9211, 0.075], ["Se", 0.7467, 0.588, 0.0001], ["Se", 0.7474, 0.5877, 0.1528], ["Mo", 0.0795, 0.4203, 0.0769], ["Se", 0.7485, 0.0896, 0.0023], ["Se", 0.7468, 0.0891, 0.1527], ["O", 0.9783, 0.6469, 0.2881], ["Al", 0.1856, 0.5359, 0.7648], ["O", 0.9493, 0.1278, 0.6141], ["O", 0.4597, 0.4385, 0.5397], ["O", 0.856, 0.0315, 0.2719], ["O", 0.7932, 0.3876, 0.835], ["O", 0.2735, 0.7568, 0.276], ["O", 0.5879, 0.6836, 0.5864], ["O", 0.3625, 0.4162, 0.314], ["O", 0.2014, 0.1341, 0.3822], ["Ti", 0.2828, 0.3989, 0.5233], ["O", 0.6033, 0.2186, 0.4384], ["Al", 0.9708, 0.0224, 0.6822], ["O", 0.2132, 0.3059, 0.5985], ["Ti", 0.0526, 0.1113, 0.4341], ["O", 0.1041, 0.1385, 0.8441], ["O", 0.9993, 0.1719, 0.7244], ["O", 0.4455, 0.7091, 0.5], ["O", 0.8701, 0.1726, 0.8495], ["Al", 0.7304, 0.0009, 0.3215], ["O", 0.1903, 0.6954, 0.3818], ["O", 0.4304, 0.2953, 0.4124], ["O", 0.6903, 0.5022, 0.5931], ["Ti", 0.5814, 0.0115, 0.7024], ["Ti", 0.1594, 0.1375, 0.5755], ["O", 0.2997, 0.4661, 0.4398], ["O", 0.1186, 0.8706, 0.8377], ["Ti", 0.5209, 0.3368, 0.592], ["Ti", 0.7509, 0.7265, 0.3632], ["O", 0.6984, 0.9156, 0.5184], ["Ti", 0.3737, 0.8452, 0.3388], ["O", 0.5655, 0.2119, 0.5674], ["O", 0.1299, 0.4586, 0.691], ["O", 0.3267, 0.1406, 0.7746], ["O", 0.4361, 0.0254, 0.6713], ["O", 0.5826, 0.921, 0.7725], ["O", 0.6073, 0.2703, 0.3255], ["O", 0.8666, 0.633, 0.7797], ["O", 0.0872, 0.2612, 0.3775], ["O", 0.6088, 0.0783, 0.8754], ["O", 0.7765, 0.1849, 0.5292], ["O", 0.1569, 0.4652, 0.5366], ["Ti", 0.9569, 0.3588, 0.5154], ["O", 0.6832, 0.853, 0.3659], ["Ti", 0.3307, 0.1008, 0.4239], ["O", 0.0155, 0.7239, 0.498], ["O", 0.3832, 0.0137, 0.368], ["Ti", 0.9726, 0.3321, 0.3693], ["O", 0.6986, 0.9167, 0.8899], ["Ti", 0.294, 0.3326, 0.384], ["O", 0.899, 0.7018, 0.6408], ["O", 0.0661, 0.5917, 0.7813], ["Al", 0.0497, 0.7402, 0.7849], ["O", 0.0653, 0.6375, 0.6192], ["O", 0.1504, 0.9589, 0.4612], ["O", 0.5738, 0.418, 0.7868], ["O", 0.3778, 0.0241, 0.4922], ["Ti", 0.4944, 0.2511, 0.7495], ["Ti", 0.6372, 0.5968, 0.5135], ["O", 0.5591, 0.972, 0.3124], ["O", 0.6304, 0.6838, 0.4455], ["O", 0.4204, 0.7429, 0.3908], ["Al", 0.1155, 0.6305, 0.3084], ["O", 0.6032, 0.1712, 0.7609], ["O", 0.5511, 0.8446, 0.6668], ["Ti", 0.6461, 0.3994, 0.3877], ["Ti", 0.5811, 0.82, 0.4438], ["O", 0.0854, 0.9947, 0.6341], ["Ti", 0.5971, 0.1008, 0.5007], ["O", 0.5873, 0.9926, 0.4359], ["Ti", 0.8539, 0.0652, 0.54], ["O", 0.0153, 0.9592, 0.7479], ["Ti", 0.4947, 0.7813, 0.5814], ["O", 0.5055, 0.9573, 0.5644], ["O", 0.2428, 0.7279, 0.4966], ["O", 0.6878, 0.4926, 0.4711], ["O", 0.1413, 0.8193, 0.7165], ["O", 0.0523, 0.4535, 0.3128], ["O", 0.3609, 0.6524, 0.7583], ["O", 0.8084, 0.7444, 0.5368], ["O", 0.3313, 0.1624, 0.5835], ["O", 0.1495, 0.4037, 0.8145], ["Al", 0.8871, 0.4765, 0.7672], ["O", 0.2221, 0.8903, 0.5827], ["Ti", 0.7438, 0.7238, 0.6311], ["O", 0.9228, 0.9478, 0.4135], ["Ti", 0.0306, 0.2303, 0.8098], ["Ti", 0.8668, 0.5216, 0.6146], ["Ti", 0.1468, 0.0257, 0.8029], ["O", 0.9546, 0.3758, 0.6065], ["O", 0.8265, 0.4542, 0.3929], ["O", 0.0369, 0.4438, 0.4385], ["Ti", 0.5361, 0.7506, 0.7464], ["O", 0.9937, 0.0155, 0.5213], ["Ti", 0.9499, 0.8413, 0.4777], ["O", 0.8711, 0.7076, 0.4155], ["Ti", 0.2603, 0.6281, 0.4425], ["Al", 0.8756, 0.5674, 0.4583], ["O", 0.4963, 0.3128, 0.6722], ["Ti", 0.6838, 0.5976, 0.7754], ["Ti", 0.9229, 0.2587, 0.6763], ["O", 0.6251, 0.7032, 0.8092], ["O", 0.8813, 0.4678, 0.5227], ["O", 0.8121, 0.8861, 0.6594], ["O", 0.7877, 0.1695, 0.3558], ["Ti", 0.752, 0.2238, 0.8189], ["Ti", 0.1525, 0.5392, 0.6172], ["O", 0.7451, 0.1301, 0.6704], ["O", 0.2141, 0.2275, 0.4914], ["O", 0.8249, 0.4566, 0.6886], ["Al", 0.1994, 0.8525, 0.5018], ["O", 0.6444, 0.5422, 0.349], ["O", 0.8493, 0.7812, 0.295], ["O", 0.3305, 0.6633, 0.6119], ["Ti", 0.0859, 0.8202, 0.6435], ["O", 0.8919, 0.3153, 0.7527], ["O", 0.9629, 0.1979, 0.4792], ["O", 0.6358, 0.6376, 0.7018], ["Ti", 0.4001, 0.0382, 0.5923], ["Ti", 0.6006, 0.1309, 0.3635], ["H", 0.4591, 0.4648, 0.3057], ["H", 0.8966, 0.567, 0.3009], ["H", 0.9095, 0.7432, 0.2853], ["H", 0.8816, 0.9633, 0.2683], ["H", 0.5159, 0.0352, 0.8625], ["H", 0.6314, 0.0027, 0.8814], ["H", 0.7886, 0.9867, 0.8786], ["H", 0.6746, 0.8394, 0.8633]]}, "definitions": "The barrier for holes is the channel's valence edge less the insulator's, and that for electrons is the insulator's conduction edge less the channel's. By our own rule, the glass's valence edge passes over one filled level for every 20 anions, which in oxides usually puts it 0.2 to 0.7 eV under the highest, and with nitrogen can put it further. Its conduction edge passes over up to as many empty levels that are spread over fewer than ten atoms.", "run_times": ["r²SCAN and HSE06 on the channel in our DFT code, 2 runs (3 to 12 atoms): 10 to 58 s each on 16 vCPUs (AMD EPYC).", "melt, quench and vibrations of the glass with PET-MAD, 6 runs (116 atoms): 2,775 to 2,867 s each on 4 vCPUs (AMD EPYC).", "r²SCAN relaxation of the glass in our DFT code, 6 runs (116 atoms): 217 to 786 s each on 16 vCPUs (AMD EPYC, Intel Xeon).", "levels of the glass in our DFT code, once with HSE06 and twice with dielectric-dependent PBE0, 6 runs (116 atoms): 371 to 501 s each on 16 vCPUs (AMD EPYC, Intel Xeon).", "melt and quench of the film with PET-MAD, 16 runs (128 atoms): 1,087 to 7,118 s each on 4 vCPUs (AMD EPYC, Intel Xeon).", "relaxation of the sheet on the film with PET-MAD and D3, 16 runs (164 atoms): 238 to 1,160 s each on 4 vCPUs (AMD EPYC, Intel Xeon).", "r²SCAN+rVV10 relaxation of the stack in our DFT code, 16 runs (164 atoms): 81 to 197 s each on 16 vCPUs (AMD EPYC, Intel Xeon)."]}